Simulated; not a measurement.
{"formula": "TlBa6I5", "space_group": "C2/m", "property": "Bader charges", "method": {"name": "r²SCAN+rVV10, with Bader's analysis of the density", "program": "our DFT code", "known_error": "In our tests on over 100 crystals, our DFT code's and VASP's mean charges of an element differed by 0.01 e in the median, and by about 0.3 e at most, in perchlorates, where our DFT code's match a calculation with all the electrons."}, "notes": ["A Bader charge is not an oxidation state: in a salt it's usually smaller, and in an alloy it also counts how the atoms share the space.", "Our own script averages the atoms' charges, and gives any maximum of the density on a bond between two like atoms of a non-metal or metalloid to those atoms.", "Electrons between the atoms, as in an electride, count as an atom's unless the density has a maximum there.", "The values leave out spin–orbit coupling."], "structure": {"cell": {"a": 8.692, "b": 14.841, "c": 8.534, "beta": 109.12}, "sites": [["Tl", "2a", 0, 0, 0], ["Ba", "4i", 0.2338, 0, 0.7536], ["Ba", "8j", 0.2375, 0.1596, 0.2376], ["I", "2d", 0, 0.5, 0.5], ["I", "4g", 0, 0.3361, 0], ["I", "4h", 0, 0.1756, 0.5]], "relaxed_in": "r²SCAN+rVV10", "starting_structure": "a calculated one from the Alexandria database"}, "values": {"mean_charges_e": {"Tl": -2.28, "Ba": 1.21, "I": -0.99}, "mean_basin_volumes_Å3": {"Tl": 62.5, "Ba": 32.3, "I": 52.8}}, "ground_state": {"method": "r²SCAN+rVV10", "program": "our DFT code", "energy_above_hull_meV_per_atom": 0, "magnetic_order": "none"}, "run_times": {"this_property": ["Our DFT code, r²SCAN+rVV10 single point with Bader charges (12 atoms, 192 k-points): 22 s on 16 vCPUs (AMD EPYC)."]}}